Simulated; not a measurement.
{"material": "amorphous SiO₂/largely crystalline HfO₂ with an oxide layer of 50% Lu and 50% Sr", "family": "dipole layers between amorphous silica and largely crystalline hafnia", "design": {"dopant": "Sr", "codopant": "Lu", "share": 50}, "added_cations_1e14_per_cm2": {"Lu": 3.63, "Sr": 3.63}, "method": "Learned potentials made this structure. NEP89 quenched the two films, and PET-MAD relaxed them, and then, with every mass set to 25 u, melted the middle of the stack at 5000 K, held it at 3200 K for 4.5 ps, cooled it to 1400 K in 9 ps and then to 100 K, and relaxed it. r²SCAN at 500 eV (PAW, Γ point, dipole correction) then relaxed it for up to 12 steps, towards 0.12 eV/Å. Atoms tagged 0 stayed where the potentials put them, and those tagged 2 moved as one body. The undoped stacks' and crystalline oxides' values were calculated beforehand in the DFT code, with the same PAW files. A threshold shift is the vacuum step of a blank, which is the same stack with a layer of HfO₂, less this stack's.", "check_against_measurements": "This method missed its check: for six elements, differences between mean shifts were 0.32 V off, where 0.25 was allowed and predicting no change gives 0.44. That supports a large change's direction, and not its size. The other quantities are unchecked. No measured shift was compared for Lu. Measured with Sr alone, in other stacks: the most negative of five caps of unknown dose (Kirsch et al., Applied Physics Letters, 2008), whose shifts were 0.25 to 0.6 V in size (Sivasubramani et al., VLSI Symposium 2007).", "limits": "There is no silicon channel, gate metal or fixed charge, and the layer was put at the interface by hand. The potentials have no explicit long-range electrostatics. PET-MAD's energies favour large dipoles more than r²SCAN's do, so it probably exaggerates differences between layers. The slab's free faces can set its gap. The melt's height is fixed by an assumed volume for each oxide, which the added thickness mostly repeats.", "note": "This is one small glass. Its step scatters from glass to glass by 0.6 to 1.2 V, depending on the layer, so only the mean of many is a prediction. A state's shares are as the DFT code divides it among the atoms, and another division would give other shares.", "zero_of_the_shifts": "The blank only adds HfO₂ to HfO₂, which should shift nothing, yet its vacuum step lies 0.26 ± 0.05 V from that of the stack with no layer, for an unknown cause. So the zero of these shifts is unsure by about that much, and those from the blank were mostly more negative than the measured ones.", "threshold_shift_of_all_cells_V": {"mean": -0.801, "standard_error": 0.08, "cells": 128, "mean_from_the_stack_with_no_layer": -0.537}, "r2SCAN": {"vacuum_step_hafnia_less_silica_eV": 0.285, "slab_gap_eV": 3.854, "highest_filled_state_shares": {"Si": 0.0, "O": 0.95, "Hf": 0.05, "Lu": 0.0, "Sr": 0.0}, "lowest_empty_state_shares": {"Si": 0.23, "O": 0.68, "Hf": 0.01, "Lu": 0.01, "Sr": 0.07}, "threshold_shift_V": -1.886, "largest_force_left_eV_per_angstrom": 0.028, "dopants": {"Lu": {"effective_coordination_number": 4.67, "oxygen_bond_angstrom": 2.161, "share_of_its_oxygens_on_Si": 0.47, "share_of_its_oxygens_on_Hf": 0.53}, "Sr": {"effective_coordination_number": 5.12, "oxygen_bond_angstrom": 2.524, "share_of_its_oxygens_on_Si": 0.58, "share_of_its_oxygens_on_Hf": 0.42}}, "Si_O_Si_bridges": 43, "oxygens_on_one_Si": 10, "O_O_bonds": 0}, "structure_from_the_learned_potentials": {"cell_angstrom": [10.5, 10.5, 29.0], "elements": "Si Si Si Si O Si O O O O O O O O Si O Si O O O O Si Si O Si O Si Si O Si O Si O O Si O O Si Si O Si O O O Si O Si O O O O O O O O Si O O O Si O O O O O O Si O O O Si O O O O Hf Hf Hf O O Hf O Hf O Hf O O Hf O O Hf Hf O O Hf Hf O O Hf Hf O O O O Hf O O Hf O Hf O O Hf O O O O O O O Hf O O O O Hf Hf O O O O O Hf Hf O O O O O O O O Hf Hf Lu O O Lu O O Sr O O Sr Sr O O O O Lu Lu Sr", "tags": "101101010100101010011001100100000010100100011100110111110010110101011110122222222111122111122121111111221112212121212212111211212211122212122222111111111111111111", "positions_angstrom": [[3.389, 0.392, 11.85], [0.029, 0.477, 6.207], [5.829, 2.271, 11.774], [2.024, 2.291, 9.874], [0.359, 4.674, 5.568], [9.688, 2.683, 10.843], [9.82, 3.483, 7.59], [9.406, 1.234, 11.47], [0.684, 6.24, 7.778], [6.277, 3.39, 12.839], [0.181, 1.954, 5.556], [3.672, 9.9, 7.86], [10.257, 7.588, 9.887], [10.15, 7.222, 5.579], [4.515, 3.858, 9.499], [7.643, 7.976, 5.657], [10.345, 6.155, 9.138], [6.54, 6.491, 7.455], [8.519, 3.264, 5.287], [4.014, 9.916, 10.66], [9.386, 7.732, 14.463], [5.299, 6.483, 8.467], [2.772, 0.63, 7.258], [2.212, 6.341, 15.064], [8.187, 0.188, 11.236], [7.267, 3.893, 7.51], [9.726, 9.904, 8.728], [2.739, 5.501, 13.755], [4.418, 3.445, 7.959], [9.18, 8.419, 6.084], [9.658, 9.838, 5.408], [4.358, 3.107, 6.388], [4.987, 6.878, 5.376], [2.139, 1.494, 8.486], [0.102, 5.144, 11.932], [1.559, 10.446, 6.416], [2.842, 0.006, 13.304], [0.732, 6.16, 6.148], [6.57, 6.749, 5.867], [5.112, 7.972, 9.18], [3.713, 6.039, 6.039], [9.44, 8.628, 7.703], [3.912, 6.239, 7.643], [5.475, 2.901, 10.327], [3.8, 9.022, 9.286], [1.242, 8.578, 11.876], [8.556, 4.02, 8.464], [9.779, 0.637, 7.652], [4.504, 1.521, 12.347], [9.44, 6.206, 12.32], [2.232, 6.563, 5.646], [0.486, 2.691, 9.928], [5.284, 5.336, 9.615], [8.11, 9.456, 12.243], [8.479, 3.216, 9.867], [8.742, 6.373, 13.89], [7.074, 5.351, 5.216], [8.817, 5.601, 8.787], [9.911, 3.666, 12.112], [9.993, 3.36, 5.979], [0.466, 5.264, 10.34], [2.273, 1.312, 11.116], [3.708, 4.437, 5.691], [0.572, 9.911, 9.582], [3.584, 1.677, 6.299], [1.398, 5.29, 12.832], [7.146, 3.866, 5.885], [2.984, 3.62, 10.01], [2.441, 8.154, 9.496], [8.416, 10.016, 9.73], [1.079, 8.543, 10.344], [5.812, 2.971, 5.655], [0.791, 0.047, 20.128], [0.797, 6.546, 23.731], [7.8, 6.546, 23.724], [4.3, 10.427, 22.253], [6.049, 2.592, 23.354], [7.8, 10.429, 22.255], [6.049, 4.062, 21.961], [9.552, 6.591, 21.768], [9.549, 2.591, 23.36], [7.824, 0.102, 20.128], [10.497, 1.13, 16.229], [4.968, 5.431, 15.84], [1.015, 9.382, 18.238], [6.051, 6.59, 21.768], [9.55, 4.062, 21.97], [4.789, 3.786, 17.09], [7.354, 9.256, 16.479], [4.28, 5.25, 20.24], [5.51, 0.021, 16.181], [7.8, 5.177, 22.25], [7.796, 3.739, 23.781], [4.405, 1.889, 16.091], [0.8, 5.179, 22.256], [5.953, 1.421, 19.666], [6.246, 0.29, 18.095], [9.314, 5.422, 17.886], [7.981, 3.901, 17.844], [2.629, 1.532, 19.572], [9.406, 0.647, 14.708], [4.41, 2.574, 18.889], [2.546, 1.343, 21.771], [2.548, 9.315, 21.97], [9.721, 1.527, 19.698], [6.679, 3.265, 16.436], [4.308, 0.34, 20.195], [0.798, 10.429, 22.256], [6.051, 1.339, 21.77], [5.979, 6.302, 19.617], [2.546, 6.593, 21.772], [7.374, 7.715, 19.188], [4.3, 5.178, 22.252], [7.895, 2.562, 19.331], [4.301, 6.544, 23.726], [3.962, 6.279, 13.047], [9.548, 9.314, 21.964], [4.3, 3.737, 23.779], [6.126, 4.797, 18.293], [6.05, 9.311, 21.964], [7.958, 9.431, 18.383], [9.783, 8.35, 18.776], [1.368, 2.304, 15.462], [0.799, 1.297, 23.731], [0.777, 5.699, 20.008], [9.429, 6.508, 19.553], [2.549, 2.591, 23.356], [2.326, 0.422, 18.044], [7.798, 8.988, 23.781], [0.796, 8.989, 23.782], [2.007, 7.651, 18.124], [2.98, 4.956, 17.724], [2.695, 6.117, 19.337], [2.548, 7.842, 23.358], [4.3, 8.986, 23.78], [0.8, 3.739, 23.784], [7.857, 5.337, 20.159], [7.8, 1.296, 23.73], [4.486, 7.196, 18.631], [4.299, 1.295, 23.725], [2.55, 4.064, 21.967], [9.549, 1.342, 21.774], [6.05, 7.84, 23.354], [9.548, 7.84, 23.354], [3.77, 7.11, 16.585], [9.396, 2.804, 16.794], [4.312, 9.017, 15.904], [8.114, 9.519, 14.484], [6.879, 1.107, 11.391], [7.176, 6.622, 13.402], [0.577, 4.661, 16.301], [6.491, 0.442, 14.562], [9.624, 0.342, 18.052], [1.367, 8.621, 14.185], [8.024, 2.663, 14.49], [8.982, 5.025, 14.707], [0.727, 9.703, 16.304], [0.851, 2.579, 19.389], [3.364, 4.018, 14.062], [3.134, 1.946, 14.437], [5.57, 5.237, 13.831], [7.716, 7.472, 11.038]]}, "structure_after_r2SCAN": {"cell_angstrom": [10.5, 10.5, 29.0], "elements": "Si Si Si Si O Si O O O O O O O O Si O Si O O O O Si Si O Si O Si Si O Si O Si O O Si O O Si Si O Si O O O Si O Si O O O O O O O O Si O O O Si O O O O O O Si O O O Si O O O O Hf Hf Hf O O Hf O Hf O Hf O O Hf O O Hf Hf O O Hf Hf O O Hf Hf O O O O Hf O O Hf O Hf O O Hf O O O O O O O Hf O O O O Hf Hf O O O O O Hf Hf O O O O O O O O Hf Hf Lu O O Lu O O Sr O O Sr Sr O O O O Lu Lu Sr", "tags": "101101010100101010011001100100000010100100011100110111110010110101011110122222222111122111122121111111221112212121212212111211212211122212122222111111111111111111", "positions_angstrom": [[3.456, 0.335, 11.821], [0.029, 0.477, 6.207], [5.923, 2.16, 11.699], [2.037, 2.227, 9.905], [0.359, 4.674, 5.568], [9.697, 2.635, 10.849], [9.82, 3.483, 7.59], [9.29, 1.238, 11.53], [0.684, 6.24, 7.778], [6.557, 3.175, 12.764], [0.181, 1.954, 5.556], [3.672, 9.9, 7.86], [10.292, 7.536, 9.908], [10.15, 7.222, 5.579], [4.533, 3.828, 9.509], [7.643, 7.976, 5.657], [10.369, 6.117, 9.141], [6.54, 6.491, 7.455], [8.519, 3.264, 5.287], [4.057, 9.893, 10.611], [9.697, 7.565, 14.443], [5.299, 6.483, 8.467], [2.772, 0.63, 7.258], [2.522, 6.144, 14.938], [8.175, 0.092, 11.218], [7.267, 3.893, 7.51], [9.726, 9.904, 8.728], [3.046, 5.308, 13.634], [4.418, 3.445, 7.959], [9.18, 8.419, 6.084], [9.658, 9.838, 5.408], [4.358, 3.107, 6.388], [4.987, 6.878, 5.376], [2.139, 1.494, 8.486], [0.352, 5.026, 11.874], [1.559, 10.446, 6.416], [3.03, -0.126, 13.283], [0.732, 6.16, 6.148], [6.57, 6.749, 5.867], [5.118, 7.972, 9.146], [3.713, 6.039, 6.039], [9.44, 8.628, 7.703], [3.912, 6.239, 7.643], [5.547, 2.893, 10.299], [3.812, 9.001, 9.26], [1.302, 8.586, 11.848], [8.556, 4.02, 8.464], [9.779, 0.637, 7.652], [4.554, 1.5, 12.28], [9.755, 6.121, 12.316], [2.232, 6.563, 5.646], [0.477, 2.553, 9.919], [5.272, 5.322, 9.602], [8.218, 9.339, 12.199], [8.504, 3.229, 9.88], [9.092, 6.18, 13.905], [7.074, 5.351, 5.216], [8.817, 5.601, 8.787], [10.082, 3.592, 12.094], [9.993, 3.36, 5.979], [0.552, 5.167, 10.249], [2.293, 1.229, 11.129], [3.708, 4.437, 5.691], [0.583, 9.878, 9.56], [3.584, 1.677, 6.299], [1.738, 5.116, 12.639], [7.146, 3.866, 5.885], [3.014, 3.546, 10.041], [2.457, 8.129, 9.462], [8.433, 10.0, 9.702], [1.106, 8.519, 10.325], [5.812, 2.971, 5.655], [1.175, -0.258, 20.012], [1.182, 6.23, 23.619], [8.186, 6.23, 23.612], [4.685, 10.111, 22.141], [6.434, 2.276, 23.242], [8.185, 10.113, 22.143], [6.435, 3.746, 21.849], [9.937, 6.275, 21.656], [9.934, 2.275, 23.248], [8.199, -0.2, 20.019], [10.86, 0.911, 16.182], [5.279, 5.227, 15.809], [1.377, 9.123, 18.14], [6.436, 6.274, 21.656], [9.935, 3.746, 21.858], [5.146, 3.554, 17.053], [7.692, 9.007, 16.373], [4.658, 4.979, 20.131], [5.876, -0.21, 16.103], [8.185, 4.861, 22.139], [8.181, 3.423, 23.669], [4.787, 1.679, 16.033], [1.185, 4.863, 22.144], [6.338, 1.137, 19.575], [6.627, 0.031, 17.992], [9.67, 5.183, 17.783], [8.341, 3.667, 17.782], [3.018, 1.243, 19.474], [9.793, 0.48, 14.63], [4.796, 2.3, 18.814], [2.931, 1.026, 21.659], [2.934, 8.999, 21.858], [10.09, 1.253, 19.612], [7.054, 3.104, 16.317], [4.688, 0.042, 20.074], [1.183, 10.113, 22.145], [6.436, 1.023, 21.659], [6.356, 6.043, 19.529], [2.931, 6.277, 21.661], [7.767, 7.444, 19.101], [4.685, 4.862, 22.14], [8.264, 2.273, 19.23], [4.686, 6.228, 23.615], [4.302, 6.057, 12.94], [9.934, 8.998, 21.853], [4.686, 3.421, 23.667], [6.484, 4.526, 18.231], [6.436, 8.995, 21.852], [8.339, 9.157, 18.282], [10.158, 8.074, 18.647], [1.721, 2.127, 15.469], [1.184, 0.981, 23.62], [1.15, 5.427, 19.892], [9.796, 6.246, 19.454], [2.934, 2.275, 23.245], [2.679, 0.186, 17.918], [8.183, 8.672, 23.669], [1.182, 8.673, 23.67], [2.389, 7.4, 18.018], [3.327, 4.683, 17.651], [3.068, 5.855, 19.264], [2.933, 7.526, 23.246], [4.685, 8.67, 23.669], [1.185, 3.423, 23.672], [8.24, 5.038, 20.035], [8.185, 0.98, 23.618], [4.868, 6.935, 18.535], [4.684, 0.979, 23.614], [2.935, 3.748, 21.856], [9.934, 1.026, 21.662], [6.435, 7.524, 23.242], [9.934, 7.524, 23.242], [4.095, 6.913, 16.524], [9.747, 2.553, 16.747], [4.65, 8.811, 15.794], [8.484, 9.371, 14.432], [6.788, 0.883, 11.228], [7.508, 6.347, 13.434], [0.984, 4.433, 16.3], [6.849, 0.274, 14.49], [9.989, 0.075, 17.96], [1.681, 8.425, 14.139], [8.406, 2.483, 14.411], [9.436, 4.828, 14.665], [1.066, 9.466, 16.214], [1.226, 2.291, 19.325], [3.648, 3.831, 13.983], [3.459, 1.767, 14.433], [5.862, 4.992, 13.832], [7.879, 7.262, 11.159]]}, "run_times": ["melt and quench of 2 cells with the learned potential PET-MAD, 64 runs (162 atoms): 1,963 to 6,374 s each on 4 vCPUs (AMD EPYC, Intel Xeon).", "r²SCAN relaxation, 128 runs (162 atoms): 132 to 959 s each on 16 vCPUs (AMD EPYC, Intel Xeon).", "HSE06 single point, 4 runs (162 atoms): 443 to 1,154 s each on 16 vCPUs (AMD EPYC, Intel Xeon)."]}